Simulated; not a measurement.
{"formula": "Sc2Se3", "space_group": "C2/m", "property": "band gap under pressure", "method": {"name": "r²SCAN, from cells of slightly less and more volume with the shape and atoms relaxed, at 0 K", "program": "dft", "known_error": "In our tests of r²SCAN on nine mostly stiff crystals without moments, the gap's dE/d ln V was on average 1.0 eV from the measured one and its dE/dP 7 meV per GPa, though a soft crystal's error per GPa can be many times that."}, "structure": {"cell": {"a": 6.67, "b": 11.542, "c": 6.666, "beta": 109.55}, "sites": [["Sc", "2a", 0, 0, 0], ["Sc", "2d", 0, 0.5, 0.5], ["Sc", "4g", 0, 0.3339, 0], ["Se", "4i", 0.2565, 0, 0.7514], ["Se", "8j", 0.2487, 0.3362, 0.7553]], "relaxed_in": "r²SCAN", "starting_structure": "a calculated one from the Alexandria database"}, "values": {"gap_slope_with_pressure_meV_per_GPa": -67.2, "gap_slope_with_log_volume_eV": 3.52, "least_direct_gap_slope_with_log_volume_eV": 1.16, "hydrostatic_bulk_modulus_GPa": 52.3}, "ground_state": {"method": "r²SCAN", "program": "dft", "energy_above_hull_meV_per_atom": 0, "band_gap_eV": 0.93, "magnetic_order": "none"}, "notes_on_the_results": {"notes": ["With 2% less and more volume (steps of 0.02 in ln V), and the shape and atoms relaxed, the pressure changes by +1.09 and −1.00 GPa, which is a bulk modulus of 52.3 GPa. Each 1% of volume changes a by 0.32%, b by 0.31% and c by 0.37%, and the angles too.", "The r²SCAN gap changes by −73 meV when squeezed and by +67 meV when stretched, so dE/d ln V is 3.52 eV and dE/dP is −67.2 meV per GPa.", "The least direct gap changes by −23 meV when squeezed and by +23 meV when stretched, so its dE/d ln V is 1.16 eV and its dE/dP is −22.2 meV per GPa.", "The remaining notes are on the crystal's structure and ground state.", "At its size, the gap in r²SCAN is typically 20 to 40% too narrow, by our tests, and can be under half the real one."]}, "run_times": {"this_property": ["r²SCAN relaxation in a fixed cell, 7 runs (10 atoms, 180 k-points): from 10 s (1 step) to 22 s (4 steps) on 16 vCPUs (AMD EPYC), summing to 1.7 min.", "r²SCAN single point with band energies, 3 runs (10 atoms, 96 k-points): from 16 s to 19 s (both of those: bands at 56 k-points) on 4 vCPUs (AMD EPYC), summing to 53 s.", "Together these used 30 vCPU-minutes."]}}